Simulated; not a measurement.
{"formula": "Li4Ho3YS8", "space_group": "R-3m", "property": "electric field gradients and quadrupole couplings", "method": {"name": "r²SCAN", "program": "our DFT code", "known_error": "In our tests on 74 crystals, 83 quadrupole couplings of various elements lay typically 10% from the measured ones, and within 25% four times in five, though small ones can be far off."}, "notes": ["The gradients are for atoms at rest. Vzz is the tensor's principal value of largest size. A coupling is the size of eQVzz/h, for the isotope's tabulated quadrupole moment Q (Stone, IAEA, INDC(NDS)-0833, 2021). A site's number counts its element's sites in the structure's order.", "Any hyperfine field from the 4f moments of Ho is left out.", "The remaining notes are on the crystal's structure and ground state.", "Ho is calculated as trivalent, with its 4f electrons held in the core, so their moment and levels are left out. Its PAW file is pslibrary's, regenerated with an added f projector that was set by agreement with VASP.", "The gap in r²SCAN is usually too narrow, but the 4f levels that are left out, above all Pr's and Tb's, can really lie inside a wide gap, and make the real one narrower still."], "structure": {"cell": {"a": 7.779, "c": 18.497}, "sites": [["Li", "3a", 0, 0, 0], ["Li", "9e", 0.5, 0, 0], ["Ho", "9d", 0.5, 0, 0.5], ["Y", "3b", 0, 0, 0.5], ["S", "6c", 0, 0, 0.2494], ["S", "18h", 0.166, 0.834, 0.0837]], "relaxed_in": "r²SCAN", "starting_structure": "a calculated one from the Alexandria database"}, "values": {"sites": {"Li1": {"Vzz_1e21_V_per_m2": 0.018, "asymmetry": 0.0, "Vzz_axis": "along c", "isotope": "7Li", "quadrupole_coupling_size_MHz": 0.018, "highest_NQR_line_MHz": 0.009}, "Li2": {"Vzz_1e21_V_per_m2": 0.022, "asymmetry": 0.01, "Vzz_axis": "along c", "isotope": "7Li", "quadrupole_coupling_size_MHz": 0.021, "highest_NQR_line_MHz": 0.011}, "Ho": {"Vzz_1e21_V_per_m2": null}, "Y": {"Vzz_1e21_V_per_m2": 1.07, "asymmetry": 0.0}, "S1": {"Vzz_1e21_V_per_m2": -0.33, "asymmetry": 0.0, "isotope": "33S", "quadrupole_coupling_size_MHz": 0.56, "highest_NQR_line_MHz": 0.28}, "S2": {"Vzz_1e21_V_per_m2": -0.26, "asymmetry": 0.32, "isotope": "33S", "quadrupole_coupling_size_MHz": 0.435, "highest_NQR_line_MHz": 0.221}}}, "ground_state": {"method": "r²SCAN", "program": "our DFT code", "energy_above_hull_meV_per_atom": 0, "magnetic_order_without_4f_moments": "none"}, "notes_on_the_results": {"notes": ["In 10²¹ V/m², Vzz comes out as +2.01 (asymmetry 0.11) at Ho. That isn't given as a value, since the 4f electrons are frozen as a round shell, which leaves out their own gradient."]}, "run_times": {"this_property": ["Our DFT code, r²SCAN single point with electric field gradients (16 atoms, 5×5×5 k-mesh): 14 s on 4 vCPUs (Intel Xeon)."]}}